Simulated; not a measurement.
{"subject": "a clean grain boundary", "material": "Rh (fcc)", "boundary": "Σ3 (77-5)/(-1 -1 11)[1-10] asymmetric tilt boundary", "method": "Plane-wave PAW DFT in our DFT code, at 0 K, without vibrations or spin–orbit coupling. The cell is a periodic bicrystal of 74 atoms, with two equivalent boundaries about 13 Å apart. r²SCAN relaxed its atoms (to 0.01 eV/Å, from a shaken start in place of the program's test for saddles) and its third vector, with the other two held at r²SCAN's bulk lattice. The boundary's energy is the bicrystal's excess over the perfect crystal, on the same k-points in the plane. The work of separation is the energy to part one boundary into two faces in the same repeat, so it has no plastic work and no larger reconstruction. The faces are as the cut leaves them, and may keep part of the boundary. r²SCAN relaxed the faces on a coarser mesh, and their energy is on the bicrystal's. The values in PBEsol and RPBE are single points on r²SCAN's structures, scaled evenly to each method's own bulk volume. The bicrystal's mesh has 96 k-points, a Gaussian smearing of 0.15 eV is extrapolated to none, and the smooth cutoff's middle is 450 eV in r²SCAN, 450 eV in PBEsol and 450 eV in RPBE. The search for lower electronic states was on for these energies.", "search": "Potentials only proposed the structures. 2,115 trials, many with annealing, varied the grains' slide and the boundary's number of atoms, in repeats of up to 2 coincidence cells. Most ran on the learned potential NEP89, and the learned potential PET-MAD ranked the best. The first two searches, which were independent, ended on the same energy. r²SCAN relaxed 3 candidates, and this is the lowest that ended soundly, or the simplest within 0.003 J/m² plus 0.7% of it. The cut is the weakest that the potential found among 61 flat and wavy ones, with the two weakest compared in r²SCAN.", "lab_check": "This sort missed its lab check, of clean boundaries in metals. The median of three of our higher-energy boundaries stood for a polycrystal. The energies were measured hot, and ours are at 0 K. Works of separation are unchecked.", "our_tests": "These are of samples from all our crystals. Of 62 boundaries searched again, about three times as long and from other seeds, 4 fell by 3 to 5% in energy and no other by over 1%. In 30, grains 1.7 times as thick changed the energy by 1.3% on average (at most 6.5%), and the excess volume by 0.03 Å (10% of its mean). Relaxing 13 again, with no symmetry and the program's own tolerances and test for saddles, left 12 within 0.5%, while one grain of the other transformed. On six, VASP's r²SCAN was within 3% of our DFT code's in the work of separation, and in the energy within 4%, or 0.003 J/m² for a twin of 0.02.", "geometry": {"disorientation_deg": 60.0, "lower_grain's_directions": {"x": "[1-10]", "y": "[-5 -5 -14]"}, "r²SCAN_lattice_constants_A": [3.801, 3.801, 3.801], "in_series": ["the misorientation of the (111) twin, on other planes through [1-10], at 62.1° (the plane's inclination to (111))"]}, "boundary_energy_J_m2": {"r²SCAN": 1.245, "PBEsol": 1.362, "RPBE": 1.112}, "work_of_separation_J_m2": {"r²SCAN": 3.9, "PBEsol": 4.2, "RPBE": 3.05}, "agreement": "The methods agree on the sign of the boundary's energy, and span 20% of r²SCAN's value. The methods agree on the sign of the work of separation, and span 29% of r²SCAN's value.", "r²SCAN_plain_faces": {"about": "r²SCAN relaxed the perfect crystal's slab, 14 Å thick or more and in its smallest repeat, at the flat cut on this plane that the potential found weakest. Where the grains' planes differ, it's the mean of their two slabs. The work to those faces is the work of that cleaving less the boundary's energy.", "work_of_cleaving_the_perfect_crystal_J_m2": 5.13, "work_of_separation_to_those_faces_J_m2": 3.88}, "r²SCAN_form": {"about": "A bond joins atoms within 3.24 Å. An atom is disturbed if its nearest shells, of twelve or more atoms, lie, as a root mean square, over a tenth of the shortest bond from their places in either grain. A hole's radius is the distance from its middle to the nearest nucleus. Counts are for one boundary.", "excess_volume_A3_per_A2": 0.21, "repeat_in_coincidence_cells": 1, "repeat's_area_A2": 40.0, "the_boundary's_plane_is": "no mirror or glide plane", "disturbed_atoms_per_nm2": 35.0, "net_bonds_missing_per_nm2": 20.0, "bonds_cut_in_separation_per_nm2": 44.9, "shortest_distances_A": {"bicrystal": {"Rh–Rh": 2.55}, "bulk": {"Rh–Rh": 2.69}}, "roomiest_hole's_radius_A": {"bicrystal": 2.05, "bulk": 1.9}}, "r²SCAN_sites": {"about": "The 12 most disturbed of the boundary's unlike sites, and then the bulk's.", "columns": ["element", "height_over_the_boundary_A", "in_each_repeat", "bonds", "shortest_bond_A", "mean_bond_A", "voronoi_volume_A3", "bader_charge_e"], "rows": [["Rh", -0.36, 1, 10, 2.55, 2.64, 14.3, -0.02], ["Rh", 2.56, 1, 11, 2.63, 2.71, 14.8, 0.0], ["Rh", -0.46, 1, 11, 2.58, 2.71, 14.7, -0.01], ["Rh", 0.51, 1, 12, 2.61, 2.66, 13.3, -0.03], ["Rh", 2.52, 1, 11, 2.55, 2.64, 13.6, 0.0], ["Rh", -1.49, 1, 11, 2.58, 2.64, 13.5, -0.02], ["Rh", 0.33, 1, 11, 2.55, 2.66, 13.9, 0.01], ["Rh", -2.62, 1, 11, 2.58, 2.68, 14.2, 0.01], ["Rh", 0.3, 1, 11, 2.63, 2.74, 15.2, 0.0], ["Rh", -2.74, 1, 11, 2.69, 2.75, 15.5, -0.01], ["Rh", 1.38, 1, 11, 2.55, 2.64, 13.6, -0.02], ["Rh", 2.88, 1, 10, 2.64, 2.7, 15.3, 0.01], ["Rh", "bulk", null, 12, 2.69, 2.69, 13.7, 0.0]]}, "r²SCAN_other_forms": [{"repeat_in_coincidence_cells": 1, "boundary_energy_J_m2": 1.251, "excess_volume_A3_per_A2": 0.23}, {"repeat_in_coincidence_cells": 1, "boundary_energy_J_m2": 1.264, "excess_volume_A3_per_A2": 0.21}], "r²SCAN_structure": {"about": "The relaxed bicrystal, in Cartesian Å. One boundary lies at z = 12.89, and the other at about -1.", "cell": [[2.687, 0.0, 0.0], [1.344, 14.903, 0.0], [1.344, 4.012, 25.774]], "atoms": ["Rh 3.36 14.48 0.81", "Rh 2.02 12.15 1.06", "Rh 3.36 9.85 1.29", "Rh 2.02 7.62 1.72", "Rh 0.67 5.31 1.94", "Rh 2.02 2.95 2.05", "Rh 0.67 0.72 2.73", "Rh 3.36 13.26 3.08", "Rh 2.02 10.94 3.39", "Rh 3.36 8.69 3.78", "Rh 2.02 6.36 4.02", "Rh 0.67 4.03 4.25", "Rh 2.02 1.78 4.73", "Rh 2.02 14.36 5.09", "Rh 3.36 12.03 5.44", "Rh 2.02 9.78 5.86", "Rh 3.36 7.45 6.10", "Rh 2.02 5.12 6.35", "Rh 0.67 2.87 6.76", "Rh 3.36 15.45 7.11", "Rh 2.02 13.12 7.47", "Rh 3.36 10.87 7.96", "Rh 2.02 8.54 8.18", "Rh 3.36 6.21 8.42", "Rh 2.02 3.97 8.81", "Rh 0.67 1.64 9.12", "Rh 3.36 14.18 9.48", "Rh 2.02 11.95 10.15", "Rh 3.36 9.59 10.27", "Rh 2.02 7.28 10.49", "Rh 3.36 5.05 10.91", "Rh 2.02 2.75 11.15", "Rh 2.02 15.33 11.39", "Rh 3.36 11.00 12.42", "Rh 3.36 8.22 12.53", "Rh 3.36 13.58 12.76", "Rh 2.02 6.05 13.18", "Rh 3.36 3.78 13.22", "Rh 3.36 16.35 13.40", "Rh 2.02 9.52 14.27", "Rh 2.02 12.08 14.52", "Rh 2.02 14.66 14.91", "Rh 3.36 2.46 15.41", "Rh 3.36 5.18 15.45", "Rh 3.36 7.82 15.77", "Rh 3.36 10.53 16.32", "Rh 3.36 13.13 16.62", "Rh 3.36 15.76 16.97", "Rh 2.02 3.64 17.29", "Rh 2.02 6.27 17.51", "Rh 2.02 8.91 17.93", "Rh 2.02 11.58 18.38", "Rh 2.02 14.20 18.67", "Rh 4.70 16.91 18.99", "Rh 3.36 4.71 19.31", "Rh 3.36 7.33 19.60", "Rh 3.36 10.00 20.04", "Rh 3.36 12.64 20.47", "Rh 3.36 15.27 20.69", "Rh 3.36 18.06 21.00", "Rh 2.02 5.79 21.36", "Rh 2.02 8.39 21.66", "Rh 2.02 11.10 22.21", "Rh 4.70 13.74 22.53", "Rh 4.70 16.45 22.57", "Rh 3.36 4.25 23.07", "Rh 3.36 6.84 23.46", "Rh 3.36 9.39 23.71", "Rh 3.36 17.47 24.58", "Rh 4.70 15.14 24.76", "Rh 3.36 12.86 24.79", "Rh 2.02 5.33 25.22", "Rh 2.02 10.70 25.45", "Rh 2.02 7.91 25.55"]}, "notes_on_the_results": {"doubts": ["In r²SCAN the cleaved cell is spin-polarised."]}, "run_times": ["search for the boundary's low forms, on the learned potential NEP89 (in LAMMPS) and the learned potential PET-MAD, 2 runs: 845 to 932 s each on 16 vCPUs (AMD EPYC).", "r²SCAN relaxation of the bulk, in our DFT code (1 atoms): 15 s on 16 vCPUs (AMD EPYC).", "r²SCAN relaxation of one form of the boundary, with single points of it and of the perfect crystal, in our DFT code, 3 runs (72 to 74 atoms): 480 to 532 s each on 16 vCPUs (AMD EPYC).", "r²SCAN single points of the bicrystal and the perfect crystal, in our DFT code, 3 runs (72 to 74 atoms): 3,782 to 5,156 s each on 16 vCPUs (AMD EPYC, Intel Xeon 6975P-C, Intel Xeon Platinum 8488C).", "search for the weakest cut, on the learned potential PET-MAD (74 atoms): 96 s on 16 vCPUs (AMD EPYC).", "r²SCAN relaxation and single point of the cleaved cell, in our DFT code, 3 runs (41 to 74 atoms): 1,473 to 10,285 s each on 16 vCPUs (AMD EPYC, Intel Xeon).", "r²SCAN relaxation and single point of the cleaved cell, in our DFT code (74 atoms): 419 s on one H100.", "PBEsol relaxation of the bulk, in our DFT code (1 atoms): 12 s on 16 vCPUs (AMD EPYC).", "PBEsol single points of the bicrystal and the perfect crystal, in our DFT code (74 atoms): 1,527 s on 16 vCPUs (AMD EPYC).", "PBEsol single point of the cleaved cell, in our DFT code (74 atoms): 1,551 s on 16 vCPUs (Intel Xeon 6975P-C).", "RPBE relaxation of the bulk, in our DFT code (1 atoms): 13 s on 16 vCPUs (AMD EPYC).", "RPBE single points of the bicrystal and the perfect crystal, in our DFT code (74 atoms): 3,481 s on 16 vCPUs (Intel Xeon).", "RPBE single point of the cleaved cell, in our DFT code (74 atoms): 2,323 s on 16 vCPUs (Intel Xeon).", "search for the perfect crystal's weakest flat cut, on the learned potential PET-MAD (41 atoms): 38 s on 8 vCPUs (AMD EPYC)."]}